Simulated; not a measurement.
{"formula": "Ba2UO4", "space_group": "Pbam", "property": "Bader charges", "method": {"name": "r²SCAN+U (U = 1 eV on uranium), with Bader's analysis of the density", "program": "our DFT code", "known_error": "In our tests on over 100 crystals, our DFT code's and VASP's mean charges of an element differed by 0.01 e in the median, and by about 0.3 e at most, in perchlorates, where our DFT code's match a calculation with all the electrons."}, "notes": ["A Bader charge is not an oxidation state: in a salt it's usually smaller, and in an alloy it also counts how the atoms share the space.", "Our own script averages the atoms' charges, and gives any maximum of the density on a bond between two like atoms of a non-metal or metalloid to those atoms.", "The values leave out spin–orbit coupling.", "The remaining notes are on the crystal's structure and ground state.", "The ground state's moments on uranium are the spins alone, without the orbital moments that spin–orbit coupling brings. The real moments on uranium, and their order, may be quite different, or they may vanish.", "In our tests on UO₂, CeO₂ and CeF₃, the gap in r²SCAN+U was about 1 to 3 eV too narrow (against the measured gaps in Chen and Kaltsoyannis, J. Phys. Chem. C 126, 11426, 2022; Lukens et al., Chemical Science, 2023; and Itoh et al., Journal of Luminescence, 2009).", "With spin–orbit coupling a gap in r²SCAN+U is usually too narrow, so it needn't be nearer the real one than the gap without.", "r²SCAN+U can choose the wrong magnetic order, or give one to a crystal that really has none."], "caution": "The crystal's structure or ground state is in some doubt; see the notes after the results.", "values": {"mean_charges_e": {"Ba": 1.52, "U": 2.49, "O": -1.39}, "mean_basin_volumes_Å3": {"Ba": 24.2, "U": 18.0, "O": 16.0}}, "structure": {"cell": {"a": 6.465, "b": 10.878, "c": 3.713}, "sites": [["Ba", "4g", 0.0598, 0.3228, 0], ["U", "2b", 0, 0, 0.5], ["O", "4g", 0.2122, 0.0465, 0], ["O", "4h", 0.1358, 0.817, 0.5]], "relaxed_in": "r²SCAN+U (U = 1 eV on uranium)", "starting_structure": "a calculated one, made by putting other elements into a structure from the Materials Project or the Crystallography Open Database and relaxing it with the learned potential PET-OMat"}, "ground_state": {"method": "r²SCAN+U", "program": "our DFT code", "energy_above_hull_meV_per_atom": 0, "magnetic_order": "antiferromagnetic", "kind_of_order_is_decided_in_this_method": false}, "notes_on_the_results": {"notes": ["The remaining notes are on the crystal's structure and ground state.", "The magnetic order is undecided, since the lowest states are too close to rank with confidence.", "The gap depends on the order: in r²SCAN+U and on the same k-points, another state, with a net moment of 2.0 μB per formula unit, has a gap that is 0.07 eV narrower."]}, "run_times": {"this_property": ["Our DFT code, r²SCAN+U single point with Bader charges (28 atoms, 84 k-points, spin-polarised): 2.4 min on 16 vCPUs (Intel Xeon)."]}}